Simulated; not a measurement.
{"formula": "Ba(IO3)2·H2O", "space_group": "C2/c", "property": "the elastic constants, and the bulk, shear and Young's moduli", "method": {"name": "small strains, starting from the crystal as relaxed in PBE+D3", "program": "our DFT code", "run_in": "PBE+D3", "as_run": ["Our DFT code strained the relaxed crystal, in PBE+D3."], "in_general": "The cell is strained slightly along each independent direction, its atoms are relaxed, and the elastic constants are read from the stresses, in the ground state's own method and magnetic order. The moduli are Hill's means for a dense polycrystal at 0 K. They say how a perfect crystal gives at first, and nothing of when it yields or breaks. Our DFT code, VASP or ABINIT gives the forces and stresses, and our own scripts fit the constants to them. Outside our DFT code they also relax the atoms, and they correct VASP's stress for its cutoff."}, "notes": ["Our DFT code strained the relaxed crystal, in PBE+D3."], "caution": "Some of these results are doubtful; see the notes after them.", "values": {"bulk_modulus_in_GPa": null, "shear_modulus_in_GPa": null, "Young's_modulus_in_GPa": null}, "structure": {"cell": {"a": 13.282, "b": 8.031, "c": 9.002, "beta": 131.25}, "sites": [["Ba", "4e", 0, 0.1377, 0.25], ["H", "8f", 0.0333, 0.2651, 0.8643], ["I", "8f", 0.1839, 0.465, 0.693], ["O", "4e", 0, 0.8046, 0.25], ["O", "8f", 0.083, 0.342, 0.087], ["O", "8f", 0.1484, 0.0526, 0.6359], ["O", "8f", 0.1825, 0.4077, 0.4949]], "relaxed_in": "PBE+D3", "starting_structure": "a measured one from the Crystallography Open Database"}, "notes_on_the_results": {"notes": ["Stiffness: a strain of about 1% moves atoms by up to 0.38 Å, too far for the stresses to be taken as linear in it, so there are no reliable elastic constants. The crystal is very soft along that motion, or unstable. Atoms of the site O1 move furthest, one of them roughly along [101], under the strain ε₂ = −1%, ε₄ = +1.5% (x along a and y in the plane of a and b).", "A linear fit to the stresses all the same gives, in GPa, C₁₁ = 49.7, C₁₂ = 17.8, C₁₃ = 18.1, C₂₂ = 42.0, C₂₃ = 25.8, C₃₃ = 87.3, C₄₄ = 3.3, C₅₅ = 10.8, C₆₆ = −9.2, C₁₅ = 0.9, C₂₅ = −4.7, C₃₅ = 2.2, C₄₆ = 13.2 (atoms relaxed under strains of about 1%, x along a and y in the plane of a and b). By those the crystal would be mechanically unstable. These numbers may be far off, and don't count as results."]}, "run_times": {"this_calculation": ["Our DFT code, PBE+D3 relaxation in a fixed cell for the elastic constants, 8 runs (24 atoms, 60 k-points): from 8 s (5 steps) to 29 s (9 steps) on 16 vCPUs, summing to 2.6 min."]}}